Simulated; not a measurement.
{"formula": "Sc2Zn3Ge", "space_group": "Pmm2", "property": "relaxed structure and formation energy", "method": {"name": "r²SCAN", "program": "dft", "known_error": "On alloys and other crystals with few anions or none in our tests, it missed measured formation enthalpies by 0.05 eV per atom and volumes by 1.5% on average. Its competing phases and elements may have used any of our builds. Put on one zero, their energies agreed within 0.13 meV per atom in nine of ten, but about one magnetic run in fifty ended in another state."}, "notes": ["A learned potential took the relaxation's first steps, and DFT finished it. No distortion of lower symmetry was looked for, except any that an order of spins or orbitals brings, so the crystal may be unstable against one.", "The hull is built from a list of measured and predicted phases of these elements, in the same method. Most of those were relaxed by a learned potential and then loosely by DFT, which in a few left the potential's cell as it was.", "In our tests the cohesive energies of 22 transition metals missed by 0.4 eV per atom on average, and a compound carries its elements' errors in proportion.", "The states at the Fermi level are averaged over about 0.1 eV.", "A label such as Sc1 counts that element's sites, in the structure's order.", "The formation energy is relative to hcp Sc (ferromagnetic in r²SCAN, unlike the real metal; the moments lower that metal by about 40 meV per Sc atom), hcp Zn and diamond Ge."], "caution": "Some of these results are doubtful; see the notes after them.", "values": {"formation_energy_eV_per_atom": -0.492, "energy_above_hull_meV_per_atom": 78, "cohesive_energy_eV_per_atom": 3.22, "band_gap_eV": 0.0, "states_at_fermi_level_per_eV_per_atom": 0.58, "unenhanced_sommerfeld_coefficient_mJ_per_K2_per_mol_of_atoms": 1.37, "density_g_per_cm3": 5.79, "volume_Å3_per_atom": 17.14, "magnetic_order": "ferromagnetic", "kind_of_order_is_decided_in_this_method": false, "net_moment_μB_per_formula_unit": 0.11, "dimensions_of_bonding": 3, "is_polar": true, "nearest_neighbours_Å": {"Zn–Zn": 2.42, "Zn–Ge": 2.49, "Sc–Zn": 2.91, "Sc–Ge": 2.93}, "neighbours": {"Sc1": "4 Ge at 2.93 Å, 8 Zn (2 at 2.95, 2 at 2.97 and 4 at 3.00 Å) and 2 Sc at 3.27 Å", "Sc2": "10 Zn (4 at 2.91, 2 at 2.94 and 4 at 2.99 Å), 2 Ge at 2.94 Å and 2 Sc at 3.27 Å", "Zn1": "1 Zn at 2.43 Å, 2 Ge at 2.51 Å and 6 Sc (4 at 2.91 and 2 at 2.97 Å)", "Zn2": "3 Zn (2 at 2.42 and 1 at 2.43 Å) and 6 Sc (2 at 2.95 and 4 at 2.99 Å)", "Zn3": "2 Zn at 2.42 Å, 1 Ge at 2.49 Å and 6 Sc (2 at 2.94 and 4 at 3.00 Å)", "Ge": "3 Zn (1 at 2.49 and 2 at 2.51 Å) and 6 Sc (4 at 2.93 and 2 at 2.94 Å)"}, "shortest_distances_of_other_pairs_Å": {"Ge–Ge": 3.27}, "lowest_mixture_of_other_formulas": [{"formula": "Sc3Zn4Ge2", "space_group": "P-62m", "share_of_atoms": 0.75, "formation_energy_eV_per_atom": -0.625, "structure_is_by_analogy": true}, {"formula": "ScZn2", "space_group": "P6/mmm", "share_of_atoms": 0.25, "formation_energy_eV_per_atom": -0.407, "structure_is_by_analogy": true}], "energy_above_that_mixture_meV_per_atom": 78}, "structure": {"cell": {"a": 3.267, "b": 4.271, "c": 7.369}, "sites": [["Sc", "1a", 0, 0, 0], ["Sc", "1b", 0, 0.5, 0.4888], ["Zn", "1c", 0.5, 0, 0.3361], ["Zn", "1c", 0.5, 0, 0.6659], ["Zn", "1d", 0.5, 0.5, 0.8198], ["Ge", "1d", 0.5, 0.5, 0.1575]], "relaxed_in": "r²SCAN", "before_relaxation": {"source": "a calculated one from the Alexandria database", "space_group": "Pmm2", "cell": {"a": 3.218, "b": 4.34, "c": 7.5}, "sites": [["Sc", "1a", 0, 0, 0], ["Sc", "1b", 0, 0.5, 0.4899], ["Zn", "1c", 0.5, 0, 0.3369], ["Zn", "1c", 0.5, 0, 0.6667], ["Zn", "1d", 0.5, 0.5, 0.8207], ["Ge", "1d", 0.5, 0.5, 0.1581]]}}, "notes_on_the_results": {"notes": ["Another structure of this formula, one from Alexandria in space group Fmmm, lies 29 meV per atom below the crystal. That structure has a formation energy of −0.521 eV per atom and 17.1 Å³ per atom, and is listed with 12 atoms in its primitive cell. On its own mesh of k-points, that structure's gap is zero in r²SCAN.", "The magnetic order is undecided, since the lowest states are too close to rank with confidence. DFT often gives a metal weak moments that the real one lacks, so this one's may not be real."]}, "run_times": {"relaxation_and_ground_state": ["The learned potential PET-MAD, first guess at the structure, which DFT may not use (6 atoms): 8 s on 4 vCPUs (AMD EPYC).", "r²SCAN single point, 12 runs: from 14 s (6 atoms, 336 k-points, light settings) to 1.8 min (6 atoms, 880 k-points, spin-polarised) on 4 vCPUs (Intel Xeon), summing to 6.3 min.", "r²SCAN single point, 2 runs (12 atoms, spin-polarised, light settings): 16 s (168 k-points) and 18 s (189 k-points) on 16 vCPUs (Intel Xeon).", "r²SCAN relaxation (6 atoms, 360 k-points, 5 steps): 32 s on 4 vCPUs (Intel Xeon).", "r²SCAN relaxation, 2 runs (6 atoms, 880 k-points, 5 steps): 7 s and 53 s (spin-polarised) on 16 vCPUs.", "r²SCAN single point with band energies (6 atoms, 880 k-points, bands at 366 k-points, spin-polarised): 49 s on 16 vCPUs (Intel Xeon).", "Together these used 66 vCPU-minutes."]}}